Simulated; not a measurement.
{"formula": "Hf2ON2", "space_group": "I4/mmm", "property": "point defect", "of": {"defect": "N vacancy"}, "method": {"name": "r²SCAN supercell at one k-point, searched from several starting structures in PBEsol, relaxed in VASP, given its energies by single points in our DFT code, corrected for its size, and set against HSE06's band edges", "program": "VASP 6.6.1 for the supercells' structures, with our DFT code for their energies, our DFT code for the band edges and the permittivity, and pydefect 0.10.1 for the correction", "known_error": "Seven anion vacancies' levels were 0.6 eV from measured ones on average; formation energies were 0.5 eV off for Schottky and Frenkel pairs, nearly all in halides, and a like calculation of neutral oxygen vacancies was 0.8 eV off. All those tests but the oxygen vacancies' had VASP's energies for the supercells, and not our DFT code's. The cells weren't relaxed again in our DFT code, which would usually change the energies only slightly. A capture's relaxation and emission peak are more sensitive to that."}, "notes": ["Charges from +3 to +1 were calculated, in a supercell of 60 atoms whose images lie 10.9 Å apart. There, at one mean-value k-point, away from Γ, VASP relaxed five defect structures with PBEsol, and then, with r²SCAN, the best at each charge that the defect held. A relaxation stops, often at its first step in the second functional, once it is predicted to gain under 4 meV more in the first or 8 meV in the second, and that gain is counted. One that runs out of steps may have up to 50 meV left. The size correction (after Kumagai and Oba) uses a static permittivity of 6.4 to 15.0 by axis.", "The remaining notes are on the crystal's structure and ground state.", "The gap in r²SCAN is typically 20 to 30% too narrow, by our tests."], "caution": "Some of these results are doubtful; see the notes after them.", "structure": {"cell": {"a": 3.991, "c": 10.852}, "sites": [["Hf", "4e", 0, 0, 0.179], ["O", "2a", 0, 0, 0], ["N", "4d", 0, 0.5, 0.25]], "relaxed_in": "r²SCAN", "starting_structure": "a calculated one from the Open Quantum Materials Database"}, "values": {"host_band_gap_eV": 3.02, "stable_charges": [3, 2, 1, 0], "further_charges_may_be_stable": true, "transition_levels": [{"charges": "+3/+2", "above_valence_band_eV": 0.51, "below_conduction_band_eV": 2.51}, {"charges": "+2/+1", "above_valence_band_eV": 1.13, "below_conduction_band_eV": 1.89}, {"charges": "+1/0", "above_valence_band_eV": 2.99, "below_conduction_band_eV": 0.04, "kind": "shallow donor"}], "formation_energy_with_fermi_level_at_valence_band_top_eV": {"+3": -1.34, "+2": -0.83, "+1": 0.3, "0": 3.29}, "formation_energy_with_fermi_level_in_mid_gap_eV": 1.82, "growth_for_these_energies": {"favours_the_defect": "most", "chemical_potentials_from_elements_at_0_K_eV": {"N": -1.5}, "in_equilibrium_with": ["the phases into which the crystal would decompose, in its place", "solid Hf₃O₃N₂ from our own calculations", "solid Hf₇N₈ from OQMD"]}, "opposite_growth": {"chemical_potentials_from_elements_at_0_K_eV": {"N": -1.03}, "in_equilibrium_with": ["the phases into which the crystal would decompose, in its place", "N₂ gas at 1000 K and 1 bar"], "adds_to_formation_energy_eV": 0.47}, "unpaired_electrons": {"+3": 0, "+2": 1, "+1": 0}, "capture_of_a_carrier": {"charge_before": 2, "captures": "electron", "zero_phonon_line_eV": 1.89, "relaxation_energy_eV": 0.49, "mean_phonon_energy_meV": 58, "huang_rhys_factor": null, "classical_barrier_to_nonradiative_capture_eV": null, "emission_peak_if_radiative_eV": 1.4, "emission_width_at_300_K_eV": 0.44}}, "ground_state": {"method": "r²SCAN", "program": "our DFT code", "energy_above_hull_meV_per_atom": 46, "magnetic_order": "none"}, "notes_on_the_results": {"notes": ["Aligned by the mean electrostatic potential, HSE06's valence-band top lies 0.43 eV below r²SCAN's, and its conduction-band bottom 0.21 eV above r²SCAN's, whose gap is 2.38 eV with the supercell's settings. These values leave out spin–orbit coupling, which hardly changes the ground state's gap. Unless it is said below, a deep level stays put while those edges move, so its depth changes by that edge's shift.", "The formation energies and levels are from single points in our DFT code with r²SCAN, at the same k-point, on the structures that VASP relaxed: the perfect cell's and the defect's at charges of +3, +2 and +1. The elements' energies are our DFT code's too, as the chemical potentials are. The structures, the spins, the orbitals that decide which states count, the band masses and the relaxation that follows a capture are VASP's. So are r²SCAN's own gap and band edges above.", "The level (+1/0) is shallow: no supercell had that charge, and a hydrogen-like model with a calculated band mass of 0.36 free-electron masses binds it by roughly 0.038 eV.", "At a charge of +3, its 4 nearest Hf (at first 2.14 Å away) move about 0.25 Å outwards. At a charge of +2, with one unpaired electron and 59% of the atoms' spin on four Hf, its 4 nearest Hf (at first 2.14 Å away) move about 0.15 Å outwards. At a charge of +1, its 4 nearest Hf (at first 2.14 Å away) move about 0.05 Å outwards.", "These energies put the crystal 43 meV per atom above its competing phases of other formulas, so it is taken as level with them, which narrows the chemical potentials' range or fixes them.", "At a charge of +2 the defect can capture an electron from the conduction-band bottom, which frees 1.89 eV. The atoms then move, by 2.1 amu^½ Å in mass-weighted distance, and give 0.49 eV to phonons, so the emission peaks at 1.40 eV. Of that relaxation, 0.19 eV is the correction for the cell's size, mostly for the ions' polarisation beyond it. The motion and its forces are only those within the cell. By the forces that set off that motion, the phonons' mean energy is 58 meV. That makes the band 0.40 eV wide at half its height in the cold, and 0.44 eV at 300 K. The classical barrier to capture and the Huang–Rhys factor are too sensitive to the small forces that were left on the initial structure to be given. Any error in HSE06's gap passes into these energies. Stiff modes rule the phonons' mean energy, so a Huang–Rhys factor made from it would be a lower bound. In our tests in GaN, this method's emission peaks were 0.15 to 0.9 eV too low.", "No run was made at a charge of 0, so a deeper state there isn't ruled out. No run was made at a negative charge, since the search stops where PBEsol shows no level of the defect's own for more electrons, so such a state isn't ruled out. No search was made for a distortion that traps its electron on the host's atoms, and one so light is taken to stay free.", "N₂ and O₂ are taken as no richer than at 1000 K and 1 bar, and all else is at 0 K. With the Fermi level less than 0.45 eV above the valence-band top its energy is below zero, so it would form until it had pushed the Fermi level back.", "HSE06 often makes so wide a gap too narrow, by a few tenths of an eV or, in the widest, by over 2 eV, so levels may lie further from one edge or both than is given, and one just inside the true gap may be missed. The edges' error also passes into the formation energies of charged states, and of those with a shallow or localised carrier.", "The remaining notes are on the crystal's structure and ground state.", "The crystal's relaxation began in space group C2/m with 5 atoms in the primitive cell, and ended within 0.03 Å of the higher symmetry of space group I4/mmm.", "The crystal lies 46 meV per atom above another structure of this formula, one from the Materials Project in space group P1."]}, "run_times": {"this_property": ["Our DFT code, r²SCAN single point, 6 runs: from 4 s (5 atoms, 128 k-points) to 68 s (59 atoms, 1 k-point, spin-polarised, charged cell) on 4 vCPUs, summing to 2.8 min.", "Our DFT code, HSE06 single point with band energies (5 atoms, 128 k-points, bands at 5 k-points): 42 s on 16 vCPUs (AMD EPYC).", "Our DFT code, r²SCAN single point with band energies (5 atoms, 243 k-points, bands at 4 k-points): 5 s on 4 vCPUs (AMD EPYC).", "Our DFT code, r²SCAN DFPT Γ-point phonons, permittivity and Born charges with their ground state (5 atoms, 192 k-points, 768-point k-mesh for the field's response in a reduced basis, 2,160-point k-mesh for the sum of the electric susceptibility): 2.3 min on 16 vCPUs (AMD EPYC).", "pydefect, finite-size charge corrections, 10 runs: 2 to 3 s each on 4 vCPUs, summing to 21 s.", "Its runs, timed or not, include those on the perfect crystal, and any on an element, but not those behind its hull of competing phases."]}}